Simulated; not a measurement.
{"step": "CHCCHCO* → CHCCH* + CO*", "face": "Rh(100)", "about": "Part of a network of reactions for the thermal atomic layer deposition of Rh on itself. The slab was cut from the crystal at rev-vdW-DF2's lattice (a = 3.811 Å), and is 7.6 Å thick, with its lowest 60% of atoms held. In rev-vdW-DF2 its surface energy is 14% above that of the lowest face that was tried, (111). In rev-vdW-DF2's tests of this slab with Cl, CO and an adatom, a finer k-mesh than the energies' moved an energy of adsorption by up to 0.01 eV (0.6%), a wider cell (where the site was the same) by 0.007 eV (0.4%), and more held layers by 0.02 eV (1.1%), where the percentages are of those energies' mean size.", "method": "Plane-wave PAW DFT in our DFT code. rev-vdW-DF2 made the structures and vibrations, from starts that learned potentials proposed, and r²SCAN+rVV10, optB88-vdW and RPBE are single points on those structures. optB88-vdW is close kin to rev-vdW-DF2, so their agreement shows little, and RPBE has no dispersion, so it binds large fragments too weakly. A star marks what is adsorbed. Each fragment is alone in its cell on a clean face, where a film that grows is crowded and rough. Energies are electronic, with no zero-point energy unless they say so. The slab is Rh80, with its lowest 48 atoms held, in a cell of 1.16 nm² by 25 Å, with a dipole correction. Its k-mesh is 2×2 shifted for structures and 3×3 for energies, which are extrapolated from a Gaussian smearing of 0.2 eV. Each energy had a search for lower electronic states. rev-vdW-DF2's also tested for a magnet, and the other methods have spin only where it found one. Wavenumbers are with the slab held still, so by the reduced mass the stretch of a bond to one of its atoms is too low, by up to about half where that atom is much the lighter. Reactants and products are each at their lowest found, and apart, from runs that aren't among those timed here. Free molecules and solids were relaxed in rev-vdW-DF2 too, in cells and meshes of their own, and each method has one cutoff for them and the slab. Atoms count as bonded within 1.22 times the sum of their covalent radii plus 0.1 Å, and hollows of different stacking aren't told apart.", "search": "The learned potential PET-MAD began 18 scans and 40 guesses with the bonds half made, and refined the lowest, which it also tried at 24 other places. Another learned potential climbed from 32 copies of the lowest tops. DFT tried 4 of the lowest paths, and a lower one may exist. Moves between sites and conformers are taken to be faster than the step. One calculator jumped between all these structures, which is the likely cause of any warning on its trajectory's energy.", "known_errors": ["Against 15 barriers of small molecules on Ru, Rh, Ir and NiAl, derived from measurements (three are those of functionals that match molecular beams, one of them RPBE), the mean absolute error was 0.41 eV (46% of the mean size) in rev-vdW-DF2, 0.50 (55%) in r²SCAN+rVV10, 0.35 (39%) in optB88-vdW and 0.16 (18%) in RPBE. On average rev-vdW-DF2 put the 7 from the gas 0.56 eV (77%) too low, the 5 splittings on the surface 0.29 eV (31%) too low and the 3 recombinations 0.28 eV (22%) too high. In rev-vdW-DF2, 29 differences between them of over 0.2 eV (0.87 on average) were 58% off, and 86% had the right sign. So rev-vdW-DF2 missed our pass mark (0.2 eV and 25%, with differences under 50% off and 85% right in sign). RPBE met it. Trends between faces are barely tested. No measured case had a halogen, a precursor or a large ligand, or was on Mo or a silicide.", "A random 162 steps were searched again on PET-MAD alone, about three times as hard and from another seed. In rev-vdW-DF2 its top was over 0.1 eV lower (about 14% of a typical barrier) in 24, and that much higher in 11. Only 10 of the lower ones were converged saddles that lead to the products, and those were at most 0.5 eV lower.", "As a test of the program alone, VASP made r²SCAN+rVV10 single points on the same structures for 1099 steps of smaller fragments without spin. Its barriers differed from our DFT code's by a mean 0.004 eV (0.6% of their mean size), and by at most 0.03."], "outcome": "The top is a saddle that was converged on DFT's forces, with a negative curvature along its mode. DFT relaxations from its two sides gave the structures before and after it. Those could stop at 0.05 eV/Å, so either may be a shelf and no true minimum.", "top_above_the_reactants_eV": {"rev-vdW-DF2": 0.65, "r²SCAN+rVV10": 0.65, "optB88-vdW": 0.68, "RPBE": 0.65, "range": "0.03 eV, 5% of their mean size (0.03 eV without RPBE)"}, "top_above_the_free_molecule_eV": {"rev-vdW-DF2": -3.87, "r²SCAN+rVV10": -4.37, "optB88-vdW": -3.64, "RPBE": -2.46, "range": "1.91 eV, 53% of their mean size (0.73 eV without RPBE)", "signs": "agree"}, "reaction_energy_eV": {"rev-vdW-DF2": -0.61, "r²SCAN+rVV10": -0.7, "optB88-vdW": -0.62, "RPBE": -0.71, "range": "0.10 eV, 15% of their mean size (0.09 eV without RPBE)", "signs": "agree"}, "rates": {"about": "By transition-state theory, at kT/h over the highest in free energy of the top and the two sides, with no tunnelling, diffusion or count of equivalent paths. Where two fragments meet, a constant is per site, and is to be multiplied by both coverages. The adsorbate's atoms vibrate harmonically on a rigid slab, with imaginary modes and those under 50 cm⁻¹ raised to that, which understates the entropy of what is loosely bound.", "°C": [200, 300, 400], "forward": {"rev-vdW-DF2_zero_point_change_to_the_top_eV": -0.07, "rev-vdW-DF2_prefactor_over_the_top_at_300_°C_per_s": "6.8e+12", "log10_rate_constant_per_s": {"rev-vdW-DF2": [6.5, 7.7, 8.5], "r²SCAN+rVV10": [6.6, 7.7, 8.5], "optB88-vdW": [6.2, 7.4, 8.3], "RPBE": [6.6, 7.7, 8.5], "range": [0.4, 0.3, 0.2], "range_without_RPBE": [0.4, 0.3, 0.2]}}, "backward": {"rev-vdW-DF2_zero_point_change_to_the_top_eV": -0.02, "rev-vdW-DF2_prefactor_over_the_top_at_300_°C_per_s": "1.7e+12", "log10_rate_constant_per_s": {"rev-vdW-DF2": [-1.1, 1.2, 2.9], "r²SCAN+rVV10": [-2.0, 0.5, 2.3], "optB88-vdW": [-1.5, 0.9, 2.6], "RPBE": [-2.1, 0.4, 2.2], "range": [1.0, 0.8, 0.7], "range_without_RPBE": [0.9, 0.7, 0.6]}}, "from_the_gas": {"about": "Of an ideal gas that is trapped at every collision, and then either leaves or takes this step, on 15 sites a nm².", "collisions_per_site_and_s_at_10_Pa": [9900.0, 9000.0, 8300.0], "log10_chance_per_collision": {"rev-vdW-DF2": [0.0, 0.0, 0.0], "r²SCAN+rVV10": [0.0, 0.0, 0.0], "optB88-vdW": [0.0, 0.0, 0.0], "RPBE": [0.0, 0.0, 0.0], "range": [0.0, 0.0, 0.0], "range_without_RPBE": [0.0, 0.0, 0.0]}}}, "in_rev-vdW-DF2": {"apart": {"CHCCHCO*": "C to 2 Rh (×3); C to 1 Rh", "CHCCH*": "C to 2 Rh (×3)", "CO*": "C to 2 Rh"}, "along_the_path": {"before": {"eV_against_the_top_on_the_structures_mesh": -0.63, "parting_C4–C6_Å": 1.5, "bonded": "C to 2 Rh (×3); C to 1 Rh"}, "top": {"eV_against_the_top_on_the_structures_mesh": 0.0, "parting_C4–C6_Å": 1.88, "bonded": "C to 2 Rh (×4)"}, "after": {"eV_against_the_top_on_the_structures_mesh": -0.56, "parting_C4–C6_Å": 2.81, "bonded": "C to 2 Rh (×4)"}}, "at_the_top": {"bonds_to_the_slab_Å": {"C1–Rh(s)": [2.13, 2.16], "C3–Rh(s)": [1.98, 2.04], "C4–Rh(s)": [2.1, 2.29], "C6–Rh(s)": [2.03, 2.08]}, "own_bonds_Å": {"C1–H2": 1.1, "C1–C3": 1.44, "C3–C4": 1.43, "C4–H5": 1.1, "C4–C6": 1.88, "C6–O7": 1.2}, "bader_charge_e": -0.68, "bader_charges_e": {"C1": -0.22, "H2": 0.08, "C3": -0.22, "C4": -0.16, "H5": 0.09, "C6": 0.8, "O7": -1.06}, "work_function_eV": {"clean": 5.37, "with_it": 5.34}, "d_band_centre_of_the_bonded_atoms_when_clean_eV": -1.69, "largest_move_of_a_slab_atom_Å": 0.24, "wavenumbers_cm-1": "421i 110 164 217 270 282 354 389 420 470 498 570 670 827 880 995 1063 1251 1699 2938 3024", "structure_Å": "C1 0.00 0.00 1.44; H2 0.46 0.05 2.45; C3 -1.44 -0.07 1.33; C4 -2.55 -0.89 1.70; H5 -2.58 -1.49 2.62; C6 -4.15 0.10 1.70; O7 -4.61 0.25 2.79; Rh(s) 1.04 -1.36 0.12; Rh(s) 1.05 1.27 0.10; Rh(s) -1.58 -1.59 -0.03; Rh(s) -1.61 1.40 0.01; Rh(s) -4.24 -1.38 0.23; Rh(s) -4.29 1.30 0.07"}}, "notes": ["No barrier was sought between the gas and its adsorbed state."], "run_times": ["a search for a fragment's poses with the learned potential PET-MAD (87 atoms): 579 s on 16 vCPUs (AMD EPYC).", "a search for a step's saddles with the learned potential PET-MAD (87 atoms): 644 s on 16 vCPUs (AMD EPYC).", "rev-vdW-DF2 search for a saddle and its ends in our DFT code, with the learned potential PET-MAD choosing the steps, 2 runs (87 atoms): 597 to 874 s each on 16 vCPUs (AMD EPYC, Intel Xeon).", "rev-vdW-DF2 relaxation of a slab in our DFT code (80 atoms): 67 s on 16 vCPUs (Intel Xeon).", "rev-vdW-DF2 single point on a slab in our DFT code, with a search for lower electronic states, 3 runs (80 to 87 atoms): 36 to 630 s each on 16 vCPUs (AMD EPYC, Intel Xeon).", "r²SCAN+rVV10 single point on a slab in our DFT code, with a search for lower electronic states, 2 runs (80 to 87 atoms): 157 to 192 s each on 16 vCPUs (AMD EPYC).", "optB88-vdW single point on a slab in our DFT code, with a search for lower electronic states, 2 runs (80 to 87 atoms): 129 to 161 s each on 16 vCPUs (Intel Xeon).", "RPBE single point on a slab in our DFT code, with a search for lower electronic states, 2 runs (80 to 87 atoms): 50 to 153 s each on 16 vCPUs (AMD EPYC, Intel Xeon).", "searches for saddles and their ends with a learned potential, and not DFT (87 atoms): 5 s on one shared H100.", "rev-vdW-DF2 force constants of an adsorbate by finite differences in our DFT code, 2 runs (87 atoms): 514 to 577 s each on 16 vCPUs (AMD EPYC, Intel Xeon)."]}